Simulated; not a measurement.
{"formula": "ScNi2Al", "space_group": "Fm-3m", "property": "surface energy and work function", "of": {"face": "(1 0 0)", "termination": "half a plane of Ni, with ScAl at 1.50 Å beneath it as cut"}, "method": {"name": "r²SCAN on a slab", "program": "dft", "known_error": "In our r²SCAN tests, work functions were 0.2 eV too low on average and up to 0.7 (37 faces of 16 crystals), and five elements' mean surface energies within 21% of measurement; compounds' are untested."}, "notes": ["The slab has no spin, so any moment that Ni would take up at the face is left out.", "The surface stress is rough: in our test on one face of a metal, it went from 0.8 to 1.9 N/m with the mesh and the thickness.", "The cut leaves half of one plane on each side, and a face that ends in a whole plane can have very different values.", "The cut breaks 22.2 Ni–Al (2.60 Å), 22.2 Ni–Ni (3.00 Å), 22.2 Sc–Ni (2.60 Å) and 11.1 Sc–Al (3.00 Å) bonds per nm², for the two new faces together.", "The slab is bare and stoichiometric. A learned potential (PET-OMat) chose its cut and starting positions, from which r²SCAN relaxed it. A reconstruction may have been missed, and no other thickness was tried."], "structure": {"cell": {"a": 6.007}, "sites": [["Sc", "4a", 0, 0, 0], ["Ni", "8c", 0.25, 0.25, 0.25], ["Al", "4b", 0.5, 0.5, 0.5]], "relaxed_in": "r²SCAN", "starting_structure": "a calculated one from the Materials Project", "slab": {"atoms": 40, "thickness_A": 15.0, "surface_cell": {"a": 6.01, "b": 6.01, "gamma": 90.0}}}, "values": {"surface_energy_J_per_m2": 2.16, "work_function_eV": 4.26, "tensile_surface_stress_averaged_over_directions_N_per_m": 1.4, "outer_atoms_move_out_from_slab_middle_A": {"Ni": -0.27}}, "ground_state": {"method": "r²SCAN", "program": "dft", "energy_above_hull_meV_per_atom": 0, "magnetic_order": "none"}, "notes_on_the_results": {"notes": ["Another cut of this face gives 2.13 J/m², as the mean of its two sides."]}, "run_times": {"this_property": ["The learned potential PET-OMat, first guess at the structure, which DFT may not use (4 atoms): 8 s on 4 vCPUs (AMD EPYC).", "The learned potential PET-OMat, screening and relaxations of candidate slabs, 3 runs (at most 112 atoms): from 23 s (1 face) to 89 s (8 faces) on 16 vCPUs, summing to 2.5 min.", "r²SCAN relaxation in a fixed cell, 4 runs (cell with vacuum): from 16 s (20 atoms, 81 k-points, 5 steps) to 39 s (40 atoms, 36 k-points, 4 steps) on 16 vCPUs (AMD EPYC), summing to 1.8 min.", "r²SCAN single point, 4 runs (cell with vacuum): from 20 s (20 atoms, 169 k-points) to 49 s (28 atoms, 117 k-points) on 16 vCPUs (AMD EPYC), summing to 2.3 min.", "r²SCAN single point, 4 runs: from 25 s (4 atoms, 3,211 k-points) to 48 s (4 atoms, 3,627 k-points) on 4 vCPUs (AMD EPYC), summing to 2.3 min.", "Together these used 1.9 vCPU-hours.", "These runs were for 4 cuts of its faces together."]}}